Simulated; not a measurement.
{"subject": "A step of wet etching: the Si–O bond of SiF₃–OB(OH)₃⁻, attacked in water by HF, with 3 further water molecules", "context": "The cluster is a free molecule that stands for one site of borosilicate glass, with no lattice to hold it. The etchant is met in dilute HF. Clusters and etchants are crossed systematically, so this needn't be a workable etch, and one step's rate isn't a film's etch rate.", "cluster_smiles": "O[B-](O)(O)[O:2][Si:1](F)(F)F", "etchant_smiles": "[FH:3]", "numbered_atoms": "1 is the centre, 2 leaves it, and 3 or an atom like it attacks. Protons on N, O, S and halogens are free to move, so the names are of the starting forms.", "total_charge": -1, "method": {"search": "A learned potential (OrbMol-v2), with a correction for the solvent that we fitted to DFT, searched at random for the complexes, intermediates and saddles, with protons passing directly or by way of the other molecules. It kept only paths on which the named etchant breaks the named bond, though a water may bind the centre too, and which leave the cluster's other bonds whole. So an attack by another of the molecules, on another bond or on a capping group may be faster. Most of that search ran on a quicker network that we taught to copy the potential, which then refined the lowest. All structures are closed shells, so no path by way of radicals, or of the solid's own electrons and holes, was searched.", "structures_and_vibrations": "B3LYP-D4 in PySCF, in a C-PCM continuum of water with SMD's radii (but at least 2 Å for metals), then converged the lowest candidates, followed each saddle downhill to both its ends by relaxations in short steps, and gave the vibrations, by differences of its forces. Its basis is def2-SVP on H to F, and def2-TZVP on heavier atoms without the main groups' f functions, with diffuse functions on N, chalcogens and halogens. Every structure, vibration and energy here is from DFT or beyond. ", "energies": "Final energies are single points by PySCF, in the def2-TZVPD basis with density fitting, in SMD's continuum of water at 25 °C, with SMD18's radii for Br and I and at least 2 Å for each metal. Elements past Kr have def2's scalar-relativistic core potentials, and there is no other relativity, no spin–orbit coupling and no counterpoise correction. The second continuum is C-PCM, with 1.2 times the van der Waals radii (1.32 Å for H, and at least 2.4 Å for metals) and no surface tensions. The values in a vacuum are on the same structures. There most ions with two or more negative charges don't bind their last electrons, which only the basis holds in. CCSD(T) is a composite estimate of its basis limit in a vacuum, with ωB97M-V's solvation energy added: Hartree–Fock in quadruple zeta, MP2's correlation extrapolated from triple and quadruple zeta (both by PySCF), and Psi4's DLPNO-CCSD(T) less its local MP2 in triple zeta, with its normal cut-offs, but for a tight one on pairs and looser ones on triples. The bases are jun-cc-pV(n+d)Z for H, B to F and Al to Cl, cc-pwCVnZ for the d block, and aug-cc-pwCVnZ less its highest diffuse shell for the heavier p block, with core potentials from Cu on. The d block's outer cores and the heavier p block's d shells are correlated, and other cores are frozen. On 14 small reactions of ours, the local approximation was 0.014 eV (0.6% of their mean size) from canonical CCSD(T) on average, and at most 0.04 eV (3%), and bound every complex a little too weakly.", "charges_and_bond_orders": "Charges, Wiberg's bond orders (both in intrinsic atomic orbitals) and frontier levels are ωB97M-V's in SMD. Atoms are numbered by their lines in that point's own structure, and angles are in degrees.", "free_energies": "A free energy adds to each method's energy the zero-point and thermal terms of a rigid rotor and harmonic oscillator, with Grimme's free-rotor entropy for soft modes, at 1 mol/L. Each state is the lowest arrangement that was found for it, with no symmetry number or entropy of conformers, so values are for one bond. Changes of conformer and of hydrogen bonds, the moves of protons away from an intermediate's centre or within the reactants' and products' complexes, and a metal's uptake of water are all taken to be fast.", "barriers_and_rates": "The barrier is the largest rise in free energy along the path, from the separate reactants, their complex, or any intermediate that is reached before that rise's top. B3LYP-D4, with estimated thermal terms, judges which minima off the path are so reached. But where such a minimum seemed deep enough to raise the barrier, and its way in lay within about 30 kJ/mol of that top, ωB97M-V at 25 °C settles it for all methods. Every method's barrier is along the path that is lowest by ωB97M-V, which needn't be its own lowest. Rates are Eyring's, with no tunnelling or recrossing. The continuum is that of pure water at 25 °C at every temperature, which is a rough stand-in for a hot or concentrated bath, and its own entropy is counted in the energy. Bringing molecules together costs a gas's entropy here, so a barrier from the separate reactants probably grows too fast with temperature, by roughly 15 kJ/mol in 100 K, and these rates give no reliable activation energy."}, "known_errors": "These calculations missed their check against measurements, in every method. On 31 measured rates of molecules in water, ωB97M-V's barriers are 13 kJ/mol (17%) off on average, which is over a hundredfold in rate. It orders 49 of 53 clearly different pairs of molecules' rates rightly, but its differences are about as far off as the measured ones are large. Against 19 etch rates of Si, Ge and their compounds, each taken as one site's barrier, it's 27 kJ/mol (30%) off, and orders only 16 of 21 clear pairs rightly, so it doesn't predict selectivities. Its 22 activation energies are 30 kJ/mol (51%) too low on average. No molecule tested an oxidation, fluoride's attack on Si, or any bond of Si or Ge but Si–O, and nothing tested HfO₂, ZrO₂, a low-k film or any III–V compound but AlN. For Si–O bonds, ωB97M-V's barriers are 13 kJ/mol (19%) too high on average for four methylsiloxanes with H₃O⁺ and OH⁻, but 30 (30%) too low against six etch rates of silica. In our own tests, three new searches in place of the one, with an earlier and less thorough way of following them up, moved 102 barriers by 4 kJ/mol (6%) on average, 13 of them by over 10, and by at most 26. Converging and vibrating the structures again in a triple-zeta basis on every atom moved 21 smaller cases' barriers by 1.2 kJ/mol (1.4%) on average, and by at most 4. The forces leave out the grid's response. Adding it, on a finer grid, moved 34 structures' free energies by 0.3 kJ/mol on average (0.4% of a typical barrier), and by at most 3.", "separate_reactants": {"about": "The zero of every level is the cluster alone at 1 mol/L, and the etchant together with its waters at 1 mol/L, each in the continuum.", "cluster": {"centre": "Si6", "centre's_charge": 2.11, "centre's_neighbours": [{"atoms": "Si6–O5", "group": "O(B), which leaves", "length_ang": 1.568, "bond_order": 0.88, "charge": -0.95, "hydrogen_bonds_accepted": 0}, {"atoms": "Si6–F7", "group": "F", "length_ang": 1.597, "bond_order": 0.64, "charge": -0.58, "hydrogen_bonds_accepted": 0, "angle_from_the_leaving_atom": 115}, {"atoms": "Si6–F8", "group": "F", "length_ang": 1.597, "bond_order": 0.64, "charge": -0.58, "hydrogen_bonds_accepted": 0, "angle_from_the_leaving_atom": 116}, {"atoms": "Si6–F9", "group": "F", "length_ang": 1.597, "bond_order": 0.64, "charge": -0.58, "hydrogen_bonds_accepted": 0, "angle_from_the_leaving_atom": 110}], "highest_filled_eV": -10.279, "lowest_empty_eV": 0.675}, "etchant_with_its_waters": {"molecules": "HF + 3 H₂O", "highest_filled_eV": -11.694}}, "mechanism": "associative: the centre takes a new group, and the bond breaks afterwards", "lowest_path_found": [{"point": "the reactants' complex", "molecules": "BSiH₃O₄F₃⁻ + HF + 3 H₂O", "free_energy_at_25_C_kJ_per_mol": {"ωB97M-V": 8.2, "PBE0-D3(BJ)": 4.4, "r²SCAN-D4": 0.2, "LC-ωPBE-D3(BJ)": 7.6, "ωB97M-V in C-PCM": -0.1}, "energy_without_thermal_terms_by_ωB97M-V_kJ_per_mol": -46.4, "centre": "Si6", "centre's_charge": 2.11, "centre's_neighbours": [{"atoms": "Si6–O5", "group": "O(B), which leaves", "length_ang": 1.558, "bond_order": 0.89, "charge": -0.92, "hydrogen_bonds_accepted": 0}, {"atoms": "Si6–F7", "group": "F", "length_ang": 1.593, "bond_order": 0.64, "charge": -0.57, "hydrogen_bonds_accepted": 0, "angle_from_the_leaving_atom": 116}, {"atoms": "Si6–F8", "group": "F", "length_ang": 1.595, "bond_order": 0.64, "charge": -0.57, "hydrogen_bonds_accepted": 0, "angle_from_the_leaving_atom": 114}, {"atoms": "Si6–F9", "group": "F", "length_ang": 1.595, "bond_order": 0.64, "charge": -0.58, "hydrogen_bonds_accepted": 0, "angle_from_the_leaving_atom": 111}]}, {"point": "saddle 1", "what": "Between the two ends of its descents, Si6–F10 forms.", "unstable_mode_per_cm": "97i", "that_mode_mostly_changes": ["Si6–F10"], "free_energy_at_25_C_kJ_per_mol": {"ωB97M-V": 18.4, "PBE0-D3(BJ)": 18.5, "r²SCAN-D4": 9.9, "LC-ωPBE-D3(BJ)": 22.1, "ωB97M-V in C-PCM": 10.0}, "energy_without_thermal_terms_by_ωB97M-V_kJ_per_mol": -45.3, "centre": "Si6", "centre's_charge": 2.08, "centre's_neighbours": [{"atoms": "Si6–O5", "group": "O(B), which leaves", "length_ang": 1.578, "bond_order": 0.83, "charge": -0.92, "hydrogen_bonds_accepted": 0}, {"atoms": "Si6–F7", "group": "F", "length_ang": 1.597, "bond_order": 0.64, "charge": -0.58, "hydrogen_bonds_accepted": 0, "angle_from_the_leaving_atom": 117}, {"atoms": "Si6–F8", "group": "F", "length_ang": 1.597, "bond_order": 0.64, "charge": -0.57, "hydrogen_bonds_accepted": 0, "angle_from_the_leaving_atom": 120}, {"atoms": "Si6–F9", "group": "F", "length_ang": 1.62, "bond_order": 0.6, "charge": -0.6, "hydrogen_bonds_accepted": 0, "angle_from_the_leaving_atom": 105}, {"atoms": "Si6–F10", "group": "F", "length_ang": 2.453, "bond_order": 0.14, "charge": -0.65, "hydrogen_bonds_accepted": 2, "angle_from_the_leaving_atom": 83}], "other_imaginary_modes_counted_as_real_per_cm": ["16i"]}, {"point": "intermediate 1", "what": "an adduct", "molecules": "BSiH₄O₄F₄⁻ + 3 H₂O", "free_energy_at_25_C_kJ_per_mol": {"ωB97M-V": -19.1, "PBE0-D3(BJ)": -14.5, "r²SCAN-D4": -21.9, "LC-ωPBE-D3(BJ)": -15.7, "ωB97M-V in C-PCM": -22.4}, "energy_without_thermal_terms_by_ωB97M-V_kJ_per_mol": -86.7, "centre": "Si6", "centre's_charge": 2.04, "centre's_neighbours": [{"atoms": "Si6–O5", "group": "O(B), which leaves", "length_ang": 1.623, "bond_order": 0.74, "charge": -0.91, "hydrogen_bonds_accepted": 0}, {"atoms": "Si6–F7", "group": "F", "length_ang": 1.642, "bond_order": 0.59, "charge": -0.61, "hydrogen_bonds_accepted": 0, "angle_from_the_leaving_atom": 120}, {"atoms": "Si6–F8", "group": "F", "length_ang": 1.69, "bond_order": 0.52, "charge": -0.65, "hydrogen_bonds_accepted": 0, "angle_from_the_leaving_atom": 93}, {"atoms": "Si6–F9", "group": "F", "length_ang": 1.641, "bond_order": 0.59, "charge": -0.61, "hydrogen_bonds_accepted": 0, "angle_from_the_leaving_atom": 121}, {"atoms": "Si6–F10", "group": "F", "length_ang": 1.746, "bond_order": 0.46, "charge": -0.61, "hydrogen_bonds_accepted": 2, "angle_from_the_leaving_atom": 94}]}, {"point": "saddle 2", "what": "Between the two ends of its descents, H20 moves from O12 to O5.", "unstable_mode_per_cm": "680i", "that_mode_mostly_changes": ["O12–H20", "O5–H20"], "free_energy_at_25_C_kJ_per_mol": {"ωB97M-V": 3.8, "PBE0-D3(BJ)": 2.5, "r²SCAN-D4": -8.0, "LC-ωPBE-D3(BJ)": 4.3, "ωB97M-V in C-PCM": -2.5}, "energy_without_thermal_terms_by_ωB97M-V_kJ_per_mol": -58.9, "centre": "Si6", "centre's_charge": 2.05, "centre's_neighbours": [{"atoms": "Si6–O5", "group": "OH(B), which leaves", "length_ang": 1.675, "bond_order": 0.64, "charge": -0.82, "hydrogen_bonds_accepted": 0}, {"atoms": "Si6–F7", "group": "F", "length_ang": 1.639, "bond_order": 0.6, "charge": -0.6, "hydrogen_bonds_accepted": 0, "angle_from_the_leaving_atom": 120}, {"atoms": "Si6–F8", "group": "F", "length_ang": 1.695, "bond_order": 0.51, "charge": -0.62, "hydrogen_bonds_accepted": 1, "angle_from_the_leaving_atom": 93}, {"atoms": "Si6–F9", "group": "F", "length_ang": 1.636, "bond_order": 0.6, "charge": -0.6, "hydrogen_bonds_accepted": 0, "angle_from_the_leaving_atom": 120}, {"atoms": "Si6–F10", "group": "F", "length_ang": 1.685, "bond_order": 0.53, "charge": -0.65, "hydrogen_bonds_accepted": 0, "angle_from_the_leaving_atom": 91}], "other_changing_bonds": [{"atoms": "O5–H20", "length_ang": 1.202, "bond_order": 0.41}, {"atoms": "O12–H20", "length_ang": 1.226, "bond_order": 0.41}]}, {"point": "intermediate 2", "what": "an adduct", "molecules": "BSiH₄O₄F₄⁻ + 3 H₂O", "free_energy_at_25_C_kJ_per_mol": {"ωB97M-V": -5.1, "PBE0-D3(BJ)": 1.3, "r²SCAN-D4": -8.5, "LC-ωPBE-D3(BJ)": 0.8, "ωB97M-V in C-PCM": -9.8}, "energy_without_thermal_terms_by_ωB97M-V_kJ_per_mol": -72.0, "centre": "Si6", "centre's_charge": 2.07, "centre's_neighbours": [{"atoms": "Si6–O5", "group": "OH(B), which leaves", "length_ang": 1.696, "bond_order": 0.6, "charge": -0.77, "hydrogen_bonds_accepted": 0}, {"atoms": "Si6–F7", "group": "F", "length_ang": 1.633, "bond_order": 0.6, "charge": -0.6, "hydrogen_bonds_accepted": 0, "angle_from_the_leaving_atom": 120}, {"atoms": "Si6–F8", "group": "F", "length_ang": 1.631, "bond_order": 0.6, "charge": -0.6, "hydrogen_bonds_accepted": 0, "angle_from_the_leaving_atom": 122}, {"atoms": "Si6–F9", "group": "F", "length_ang": 1.68, "bond_order": 0.52, "charge": -0.62, "hydrogen_bonds_accepted": 1, "angle_from_the_leaving_atom": 90}, {"atoms": "Si6–F10", "group": "F", "length_ang": 1.681, "bond_order": 0.53, "charge": -0.64, "hydrogen_bonds_accepted": 0, "angle_from_the_leaving_atom": 90}]}, {"point": "saddle 3", "what": "Between the two ends of its descents, Si6–O11 forms.", "unstable_mode_per_cm": "82i", "that_mode_mostly_changes": ["Si6–O11"], "free_energy_at_25_C_kJ_per_mol": {"ωB97M-V": 4.4, "PBE0-D3(BJ)": 13.6, "r²SCAN-D4": 2.1, "LC-ωPBE-D3(BJ)": 11.4, "ωB97M-V in C-PCM": -3.3}, "energy_without_thermal_terms_by_ωB97M-V_kJ_per_mol": -62.0, "centre": "Si6", "centre's_charge": 2.05, "centre's_neighbours": [{"atoms": "Si6–O5", "group": "OH(B), which leaves", "length_ang": 1.725, "bond_order": 0.58, "charge": -0.76, "hydrogen_bonds_accepted": 0}, {"atoms": "Si6–F7", "group": "F", "length_ang": 1.628, "bond_order": 0.59, "charge": -0.6, "hydrogen_bonds_accepted": 0, "angle_from_the_leaving_atom": 107}, {"atoms": "Si6–F8", "group": "F", "length_ang": 1.647, "bond_order": 0.59, "charge": -0.61, "hydrogen_bonds_accepted": 0, "angle_from_the_leaving_atom": 147}, {"atoms": "Si6–F9", "group": "F", "length_ang": 1.673, "bond_order": 0.53, "charge": -0.61, "hydrogen_bonds_accepted": 0, "angle_from_the_leaving_atom": 88}, {"atoms": "Si6–F10", "group": "F", "length_ang": 1.668, "bond_order": 0.55, "charge": -0.63, "hydrogen_bonds_accepted": 0, "angle_from_the_leaving_atom": 88}, {"atoms": "Si6–O11", "group": "OH₂", "length_ang": 2.915, "bond_order": 0.06, "charge": -0.76, "hydrogen_bonds_accepted": 1, "angle_from_the_leaving_atom": 71}]}, {"point": "intermediate 3", "what": "an adduct", "molecules": "BSiH₆O₅F₄⁻ + 2 H₂O", "free_energy_at_25_C_kJ_per_mol": {"ωB97M-V": -22.8, "PBE0-D3(BJ)": -13.8, "r²SCAN-D4": -24.2, "LC-ωPBE-D3(BJ)": -20.0, "ωB97M-V in C-PCM": -28.2}, "energy_without_thermal_terms_by_ωB97M-V_kJ_per_mol": -100.3, "centre": "Si6", "centre's_charge": 2.0, "centre's_neighbours": [{"atoms": "Si6–O5", "group": "OH(B), which leaves", "length_ang": 1.858, "bond_order": 0.43, "charge": -0.73, "hydrogen_bonds_accepted": 0}, {"atoms": "Si6–F7", "group": "F", "length_ang": 1.685, "bond_order": 0.5, "charge": -0.62, "hydrogen_bonds_accepted": 1, "angle_from_the_leaving_atom": 87}, {"atoms": "Si6–F8", "group": "F", "length_ang": 1.675, "bond_order": 0.54, "charge": -0.64, "hydrogen_bonds_accepted": 0, "angle_from_the_leaving_atom": 90}, {"atoms": "Si6–F9", "group": "F", "length_ang": 1.673, "bond_order": 0.54, "charge": -0.64, "hydrogen_bonds_accepted": 0, "angle_from_the_leaving_atom": 176}, {"atoms": "Si6–F10", "group": "F", "length_ang": 1.683, "bond_order": 0.52, "charge": -0.64, "hydrogen_bonds_accepted": 0, "angle_from_the_leaving_atom": 87}, {"atoms": "Si6–O11", "group": "OH₂", "length_ang": 1.87, "bond_order": 0.42, "charge": -0.72, "hydrogen_bonds_accepted": 0, "angle_from_the_leaving_atom": 88}]}, {"point": "saddle 4", "what": "Between the two ends of its descents, H19 moves from O11 to O3.", "unstable_mode_per_cm": "611i", "that_mode_mostly_changes": ["O3–H19", "O11–H19"], "free_energy_at_25_C_kJ_per_mol": {"ωB97M-V": -22.1, "PBE0-D3(BJ)": -16.6, "r²SCAN-D4": -28.6, "LC-ωPBE-D3(BJ)": -22.2, "ωB97M-V in C-PCM": -25.3}, "energy_without_thermal_terms_by_ωB97M-V_kJ_per_mol": -86.6, "note": "By ωB97M-V, with the thermal terms, it lies under a neighbouring minimum, and so is no barrier from that side.", "centre": "Si6", "centre's_charge": 1.99, "centre's_neighbours": [{"atoms": "Si6–O5", "group": "OH(B), which leaves", "length_ang": 1.857, "bond_order": 0.43, "charge": -0.74, "hydrogen_bonds_accepted": 0}, {"atoms": "Si6–F7", "group": "F", "length_ang": 1.675, "bond_order": 0.54, "charge": -0.64, "hydrogen_bonds_accepted": 0, "angle_from_the_leaving_atom": 177}, {"atoms": "Si6–F8", "group": "F", "length_ang": 1.678, "bond_order": 0.54, "charge": -0.64, "hydrogen_bonds_accepted": 0, "angle_from_the_leaving_atom": 90}, {"atoms": "Si6–F9", "group": "F", "length_ang": 1.697, "bond_order": 0.5, "charge": -0.62, "hydrogen_bonds_accepted": 1, "angle_from_the_leaving_atom": 88}, {"atoms": "Si6–F10", "group": "F", "length_ang": 1.706, "bond_order": 0.49, "charge": -0.61, "hydrogen_bonds_accepted": 1, "angle_from_the_leaving_atom": 88}, {"atoms": "Si6–O11", "group": "OH₂", "length_ang": 1.824, "bond_order": 0.47, "charge": -0.78, "hydrogen_bonds_accepted": 0, "angle_from_the_leaving_atom": 87}], "other_changing_bonds": [{"atoms": "O3–H19", "length_ang": 1.23, "bond_order": 0.39}, {"atoms": "O11–H19", "length_ang": 1.183, "bond_order": 0.44}], "other_imaginary_modes_counted_as_real_per_cm": ["7i"]}, {"point": "intermediate 4", "what": "an adduct", "molecules": "BSiH₆O₅F₄⁻ + 2 H₂O", "free_energy_at_25_C_kJ_per_mol": {"ωB97M-V": -18.1, "PBE0-D3(BJ)": -10.5, "r²SCAN-D4": -21.2, "LC-ωPBE-D3(BJ)": -16.7, "ωB97M-V in C-PCM": -20.8}, "energy_without_thermal_terms_by_ωB97M-V_kJ_per_mol": -92.2, "centre": "Si6", "centre's_charge": 1.98, "centre's_neighbours": [{"atoms": "Si6–O5", "group": "OH(B), which leaves", "length_ang": 1.908, "bond_order": 0.39, "charge": -0.73, "hydrogen_bonds_accepted": 0}, {"atoms": "Si6–F7", "group": "F", "length_ang": 1.68, "bond_order": 0.54, "charge": -0.64, "hydrogen_bonds_accepted": 0, "angle_from_the_leaving_atom": 178}, {"atoms": "Si6–F8", "group": "F", "length_ang": 1.692, "bond_order": 0.52, "charge": -0.64, "hydrogen_bonds_accepted": 0, "angle_from_the_leaving_atom": 85}, {"atoms": "Si6–F9", "group": "F", "length_ang": 1.714, "bond_order": 0.49, "charge": -0.63, "hydrogen_bonds_accepted": 1, "angle_from_the_leaving_atom": 89}, {"atoms": "Si6–F10", "group": "F", "length_ang": 1.709, "bond_order": 0.48, "charge": -0.61, "hydrogen_bonds_accepted": 1, "angle_from_the_leaving_atom": 87}, {"atoms": "Si6–O11", "group": "OH", "length_ang": 1.754, "bond_order": 0.55, "charge": -0.88, "hydrogen_bonds_accepted": 1, "angle_from_the_leaving_atom": 88}]}, {"point": "saddle 5", "what": "Between the two ends of its descents, Si6–O5 breaks.", "unstable_mode_per_cm": "53i", "that_mode_mostly_changes": ["O5–Si6"], "free_energy_at_25_C_kJ_per_mol": {"ωB97M-V": 0.5, "PBE0-D3(BJ)": 6.8, "r²SCAN-D4": -3.4, "LC-ωPBE-D3(BJ)": 5.6, "ωB97M-V in C-PCM": -2.0}, "energy_without_thermal_terms_by_ωB97M-V_kJ_per_mol": -75.2, "centre": "Si6", "centre's_charge": 2.03, "centre's_neighbours": [{"atoms": "Si6–O5", "group": "OH(B), which leaves", "length_ang": 2.819, "bond_order": 0.07, "charge": -0.76, "hydrogen_bonds_accepted": 1}, {"atoms": "Si6–F7", "group": "F", "length_ang": 1.632, "bond_order": 0.59, "charge": -0.61, "hydrogen_bonds_accepted": 0, "angle_from_the_leaving_atom": 174}, {"atoms": "Si6–F8", "group": "F", "length_ang": 1.653, "bond_order": 0.58, "charge": -0.61, "hydrogen_bonds_accepted": 0, "angle_from_the_leaving_atom": 72}, {"atoms": "Si6–F9", "group": "F", "length_ang": 1.684, "bond_order": 0.52, "charge": -0.62, "hydrogen_bonds_accepted": 1, "angle_from_the_leaving_atom": 81}, {"atoms": "Si6–F10", "group": "F", "length_ang": 1.689, "bond_order": 0.53, "charge": -0.63, "hydrogen_bonds_accepted": 0, "angle_from_the_leaving_atom": 87}, {"atoms": "Si6–O11", "group": "OH", "length_ang": 1.699, "bond_order": 0.65, "charge": -0.87, "hydrogen_bonds_accepted": 1, "angle_from_the_leaving_atom": 78}]}, {"point": "the products' complex", "molecules": "SiHOF₄⁻ + BH₅O₄ + 2 H₂O", "free_energy_at_25_C_kJ_per_mol": {"ωB97M-V": -16.5, "PBE0-D3(BJ)": -14.5, "r²SCAN-D4": -20.7, "LC-ωPBE-D3(BJ)": -14.2, "ωB97M-V in C-PCM": -17.1}, "energy_without_thermal_terms_by_ωB97M-V_kJ_per_mol": -84.5, "centre": "Si6", "centre's_charge": 2.05, "centre's_neighbours": [{"atoms": "Si6–O5", "group": "OH(B), which leaves", "length_ang": 4.224, "bond_order": 0, "charge": -0.81, "hydrogen_bonds_accepted": 0}, {"atoms": "Si6–F7", "group": "F", "length_ang": 1.712, "bond_order": 0.49, "charge": -0.62, "hydrogen_bonds_accepted": 1}, {"atoms": "Si6–F8", "group": "F", "length_ang": 1.637, "bond_order": 0.59, "charge": -0.61, "hydrogen_bonds_accepted": 0}, {"atoms": "Si6–F9", "group": "F", "length_ang": 1.691, "bond_order": 0.53, "charge": -0.65, "hydrogen_bonds_accepted": 0}, {"atoms": "Si6–F10", "group": "F", "length_ang": 1.635, "bond_order": 0.6, "charge": -0.6, "hydrogen_bonds_accepted": 0}, {"atoms": "Si6–O11", "group": "OH", "length_ang": 1.656, "bond_order": 0.71, "charge": -0.89, "hydrogen_bonds_accepted": 1}]}], "barrier": {"at_25_C_kJ_per_mol": {"ωB97M-V": 23.5, "PBE0-D3(BJ)": 28.1, "r²SCAN-D4": 24.0, "LC-ωPBE-D3(BJ)": 27.0, "ωB97M-V in C-PCM": 26.2}, "range_over_the_methods_kJ_per_mol": 4.6, "that_range_as_percent_of_ωB97M-V's_barrier": 20, "by_ωB97M-V_it_runs": "from intermediate 1 to saddle 3", "its_parts_by_ωB97M-V_kJ_per_mol": {"energy_in_a_vacuum": 22.8, "the_continuum": 2.0, "zero_point_energy": -3.5, "thermal_enthalpy": -1.2, "minus_T_times_entropy": 3.4}, "the_same_rise_by_the_structures'_B3LYP-D4_kJ_per_mol": 29.1}, "rates": [{"celsius": 25, "barrier_by_ωB97M-V_kJ_per_mol": 23.5, "log10_of_the_rate_per_second_with_1_mol_per_L_of_etchant": {"ωB97M-V": 8.7, "PBE0-D3(BJ)": 7.9, "r²SCAN-D4": 8.6, "LC-ωPBE-D3(BJ)": 8.1, "ωB97M-V in C-PCM": 8.2}}, {"celsius": 80, "barrier_by_ωB97M-V_kJ_per_mol": 29.0, "log10_of_the_rate_per_second_with_1_mol_per_L_of_etchant": {"ωB97M-V": 8.6, "PBE0-D3(BJ)": 8.6, "r²SCAN-D4": 9.2, "LC-ωPBE-D3(BJ)": 8.0, "ωB97M-V in C-PCM": 8.9}}], "net_reaction": {"about": "That bond's reaction with the neutral reagent, between separate molecules in the continuum with no explicit water, each at 1 mol/L but for water, which is pure. Against eight measured equilibria, ωB97M-V's net reactions are 28 kJ/mol (109%) too favourable for the four in which HF replaces a borate's OH, and 6 (47%) off on average for the rest. Against the NBS tables (Wagman et al., J. Phys. Chem. Ref. Data 11, Suppl. 2, 1982), ωB97M-V in SMD hydrates a lone HF 14 kJ/mol (43%) too weakly, and a water 4 kJ/mol (16%) too strongly, which by itself makes the side with HF too high.", "smiles": "F + O[B-](O)(O)O[Si](F)(F)F >> F[Si](F)(F)F + O[B-](O)(O)O", "free_energy_at_25_C_kJ_per_mol": {"ωB97M-V": 15.8, "PBE0-D3(BJ)": 15.1, "r²SCAN-D4": 12.0, "LC-ωPBE-D3(BJ)": 17.3, "CCSD(T)": 13.0, "ωB97M-V in C-PCM": 27.5}, "energy_without_thermal_terms_by_ωB97M-V_kJ_per_mol": 24.3}, "other_saddles_or_held_points": {"about": "These are the structures' own B3LYP-D4 energies, with no thermal terms, above the reactants' complex. None is on the paths above.", "list": [{"between": ["the products' complex", "intermediate 3"], "is_a_saddle": true, "energy_kJ_per_mol": -4.5, "changing_bonds_ang": ["O–H 1.03", "O–Si 2.66", "O–H 1.52"]}, {"between": ["intermediate 1", "an adduct"], "is_a_saddle": true, "energy_kJ_per_mol": 1.3, "changing_bonds_ang": ["Si–O 2.74"]}, {"between": ["intermediate 3", "an adduct"], "is_a_saddle": true, "energy_kJ_per_mol": 11.0, "changing_bonds_ang": ["O–H 1.49", "O–H 1.51", "O–H 1.04", "O–H 1.25", "O–H 1.05", "O–H 1.18"]}]}, "starts_in_the_search": 10289, "series": ["SiF₃ bound to a glass's dopant through O, in which what changes is the group that leaves", "SiF₃–OB(OH)₃⁻ with each etchant"], "structures_ang": {"the separate cluster": ["O 0.941 1.648 1.010", "B -0.127 0.841 0.424", "O -1.167 1.717 -0.094", "O -0.704 -0.154 1.331", "O 0.477 0.010 -0.721", "Si 0.259 -1.504 -1.063", "F 0.892 -2.541 -0.026", "F -1.261 -1.964 -1.231", "F 0.949 -1.865 -2.458", "H 1.656 1.082 1.333", "H -0.783 2.455 -0.588", "H -1.132 0.275 2.084"], "the reactants' complex": ["O 0.454 -0.883 2.209", "B 0.588 -0.566 0.795", "O 0.693 0.912 0.715", "O 1.713 -1.233 0.144", "O -0.622 -1.041 0.042", "Si -1.827 -0.627 -0.853", "F -1.621 0.697 -1.714", "F -3.183 -0.394 -0.047", "F -2.178 -1.763 -1.917", "F -1.234 2.183 1.265", "O 1.496 1.765 -1.753", "O 1.800 -0.838 -2.529", "O -1.877 0.263 3.204", "H 0.431 -1.841 2.341", "H -0.360 1.618 1.025", "H 2.549 -1.014 0.580", "H -1.868 1.040 2.612", "H 1.563 0.877 -2.185", "H 1.003 1.223 -0.174", "H 1.040 -1.284 -2.932", "H 1.762 -1.072 -1.564", "H 0.743 2.199 -2.182", "H -1.066 -0.220 2.917"], "saddle 1": ["O 0.838 -0.094 1.218", "B 0.562 1.351 0.759", "O -0.844 1.424 0.421", "O 0.893 2.282 1.801", "O 1.449 1.529 -0.415", "Si 1.606 1.040 -1.908", "F 2.945 0.259 -2.290", "F 0.340 0.456 -2.687", "F 1.848 2.394 -2.763", "F 1.286 -1.168 -0.889", "O -2.468 -0.760 0.104", "O -1.146 -1.359 2.398", "O -0.945 -2.295 -1.642", "H 0.095 -0.528 1.744", "H -1.116 2.328 0.211", "H 1.847 2.318 1.955", "H -1.555 -0.897 3.145", "H -1.993 -1.337 -0.540", "H -1.938 0.072 0.120", "H -1.766 -1.226 1.632", "H -0.900 -3.219 -1.354", "H 1.029 -0.670 0.363", "H -0.068 -1.900 -1.384"], "intermediate 1": ["O 1.040 0.567 -0.835", "B 0.353 -0.906 -0.842", "O 1.438 -1.842 -0.767", "O -0.364 -0.983 -2.097", "O -0.602 -0.928 0.231", "Si -0.620 -1.014 1.852", "F -0.364 0.332 2.757", "F -2.285 -0.734 1.941", "F -0.843 -2.452 2.609", "F 1.095 -1.317 1.977", "O 2.792 0.654 1.163", "O -0.843 2.393 -0.604", "O -2.354 0.858 -2.263", "H 0.354 1.297 -0.711", "H 1.722 -1.942 0.154", "H 0.235 -1.013 -2.856", "H 2.300 -0.016 1.681", "H 1.726 0.678 -0.112", "H 2.758 1.464 1.696", "H -1.203 2.388 0.296", "H -1.514 1.914 -1.157", "H -3.147 0.466 -1.866", "H -1.672 0.137 -2.246"], "saddle 2": ["O -1.052 1.112 2.205", "B -0.417 0.914 0.924", "O -1.252 1.214 -0.242", "O 0.812 1.703 0.881", "O -0.034 -0.589 0.730", "Si -0.776 -2.015 1.198", "F -1.598 -2.902 0.091", "F -2.230 -1.241 1.594", "F -0.662 -2.530 2.747", "F 0.618 -2.886 0.822", "O -0.785 -0.003 -2.600", "O 1.356 -0.805 -1.243", "O 2.705 1.460 -0.990", "H -1.813 0.517 2.285", "H -1.504 2.147 -0.260", "H 1.255 1.694 1.742", "H 2.009 1.667 -0.306", "H -1.046 0.465 -1.760", "H -1.456 -0.690 -2.731", "H 0.717 -0.713 -0.201", "H 0.641 -0.602 -1.912", "H 1.959 -0.004 -1.259", "H 2.551 2.085 -1.715"], "intermediate 2": ["O -1.993 -1.873 -1.013", "B -0.963 -0.885 -0.920", "O -1.404 0.502 -1.077", "O 0.144 -1.283 -1.724", "O -0.418 -0.851 0.640", "Si -1.176 -0.397 2.088", "F -1.502 -1.513 3.233", "F -1.593 1.152 2.386", "F -2.682 -0.673 1.398", "F 0.332 -0.130 2.782", "O 0.418 2.373 -0.412", "O 2.264 0.682 -1.433", "O 2.165 -1.020 0.663", "H -2.706 -1.656 -0.395", "H -1.803 0.633 -1.949", "H 0.833 -0.597 -1.781", "H 1.698 1.433 -1.115", "H -0.309 1.741 -0.663", "H 0.218 3.194 -0.885", "H 3.009 1.075 -1.910", "H 2.386 -0.387 -0.066", "H 0.602 -0.921 0.675", "H 2.482 -0.600 1.477"], "saddle 3": ["O -1.690 -2.189 -1.164", "B -0.603 -1.253 -1.224", "O -0.903 0.028 -1.857", "O 0.581 -1.833 -1.780", "O -0.241 -0.837 0.316", "Si -1.176 -0.242 1.637", "F -1.590 -1.518 2.559", "F -1.837 1.078 2.369", "F -2.528 -0.318 0.655", "F 0.257 0.082 2.427", "O -0.445 1.991 -0.090", "O 2.243 2.187 0.240", "O 2.357 -0.526 0.414", "H -2.449 -1.786 -0.717", "H -0.509 0.078 -2.738", "H 0.677 -2.758 -1.517", "H 2.425 2.623 1.086", "H -0.621 1.360 -0.837", "H -1.043 2.740 -0.225", "H 1.258 2.218 0.137", "H 2.648 -0.850 -0.452", "H 0.765 -0.737 0.405", "H 2.423 0.463 0.356"], "intermediate 3": ["O 1.923 0.899 -1.811", "B 1.052 1.286 -0.736", "O 0.989 2.709 -0.556", "O 1.417 0.539 0.497", "O -0.389 0.752 -1.064", "Si -1.940 0.676 -0.044", "F -1.444 2.116 0.677", "F -2.782 1.487 -1.243", "F -3.283 0.540 0.945", "F -2.228 -0.821 -0.757", "O -0.936 -0.183 1.279", "O 1.835 -2.163 0.146", "O -0.608 -2.786 1.179", "H 1.811 1.478 -2.578", "H 0.238 2.932 0.016", "H 2.080 1.013 1.021", "H 1.920 -2.327 -0.805", "H 0.032 0.081 1.183", "H -0.933 -1.192 1.260", "H 1.758 -1.181 0.229", "H -0.483 -3.184 2.054", "H -0.336 0.016 -1.693", "H 0.305 -2.689 0.802"], "saddle 4": ["O -2.321 0.102 1.116", "B -1.017 0.680 1.156", "O -0.814 1.513 -0.072", "O -0.722 1.410 2.349", "O 0.058 -0.481 1.033", "Si 1.886 -0.358 0.730", "F 3.520 -0.181 0.403", "F 2.138 -1.655 1.765", "F 1.956 0.743 2.020", "F 1.669 -1.430 -0.580", "O 1.510 1.021 -0.403", "O -0.476 -1.901 -2.213", "O -1.991 0.370 -2.192", "H -2.559 -0.277 1.974", "H -1.291 1.130 -0.862", "H 0.237 1.448 2.500", "H -0.945 -2.657 -1.827", "H 2.097 1.786 -0.302", "H 0.384 1.371 -0.318", "H 0.293 -1.753 -1.624", "H -1.807 0.838 -3.020", "H -0.345 -1.254 0.608", "H -1.459 -0.466 -2.242"], "intermediate 4": ["O -2.352 0.206 1.174", "B -1.024 0.709 1.110", "O -0.817 1.524 -0.199", "O -0.720 1.523 2.237", "O 0.000 -0.421 0.943", "Si 1.897 -0.329 0.759", "F 3.570 -0.304 0.617", "F 1.922 -1.722 1.720", "F 1.946 0.645 2.168", "F 1.727 -1.308 -0.631", "O 1.664 1.093 -0.243", "O -0.446 -1.978 -2.101", "O -1.947 0.270 -2.164", "H -2.608 -0.278 0.376", "H -1.259 1.081 -1.003", "H 0.229 1.471 2.441", "H -0.914 -2.694 -1.644", "H 2.136 1.865 0.101", "H 0.198 1.492 -0.366", "H 0.316 -1.759 -1.519", "H -1.846 0.685 -3.034", "H -0.257 -1.200 1.461", "H -1.418 -0.571 -2.203"], "saddle 5": ["O -2.568 0.490 1.230", "B -1.141 0.622 1.165", "O -0.794 1.493 -0.130", "O -0.672 1.340 2.313", "O -0.401 -0.623 0.895", "Si 2.371 -0.243 0.547", "F 3.991 -0.054 0.506", "F 2.158 -1.425 1.684", "F 2.092 0.900 1.752", "F 2.306 -1.446 -0.636", "O 1.714 0.867 -0.558", "O -0.567 -1.853 -1.495", "O -1.793 0.434 -2.310", "H -2.899 -0.118 0.556", "H -1.255 1.142 -0.960", "H 0.299 1.317 2.340", "H -0.534 -1.463 -0.582", "H 0.189 1.387 -0.319", "H 1.674 0.515 -1.460", "H 0.369 -1.911 -1.746", "H -1.391 -0.460 -2.155", "H -0.399 -1.202 1.670", "H -2.752 0.292 -2.306"], "the products' complex": ["O 2.322 0.092 -1.204", "B 2.006 -0.036 0.204", "O 0.874 1.097 0.480", "O 3.113 0.301 1.051", "O 1.437 -1.319 0.517", "Si -2.586 -0.287 -0.250", "F -2.493 0.726 1.126", "F -2.410 -1.585 0.732", "F -2.739 -1.319 -1.582", "F -4.109 0.255 -0.500", "O -1.271 0.484 -0.898", "O -0.363 1.021 2.821", "O 0.255 -0.424 -2.902", "H 2.726 0.947 -1.411", "H 0.546 1.082 1.428", "H 2.934 0.095 1.979", "H -0.195 0.206 3.320", "H 0.045 0.921 -0.065", "H -0.871 0.090 -1.719", "H -1.211 0.864 2.354", "H 0.222 -1.379 -3.063", "H 0.713 -1.550 -0.081", "H 1.057 -0.283 -2.334"]}, "run_times": ["search by a learned potential (OrbMol-v2) plus a model of solvation, 3 runs (11 to 23 atoms): 87 to 1,188 s each on 16 vCPUs (AMD EPYC).", "convergence of saddles, with the descents to their ends, by B3LYP-D4 in C-PCM water, in PySCF, 8 runs (23 atoms): 429 to 586 s each on 8 vCPUs (AMD EPYC, Intel Xeon).", "relaxation of the lowest candidates by B3LYP-D4 in C-PCM water, in PySCF, 6 runs (23 atoms): 317 to 372 s each on 8 vCPUs (AMD EPYC, Intel Xeon).", "vibrations by B3LYP-D4 in C-PCM water, in PySCF, 12 runs (12 to 23 atoms): 91 to 795 s each on 16 vCPUs (AMD EPYC, Intel Xeon).", "def2-TZVPD single points in PySCF, in four functionals in SMD water, and in ωB97M-V also in C-PCM and a vacuum, 19 runs (2 to 23 atoms): 11 to 1,110 s each on 4 vCPUs (AMD EPYC, Intel Xeon).", "relaxation of the lowest candidates by B3LYP-D4 in C-PCM water, in PySCF, 5 runs (2 to 12 atoms): 12 to 202 s each on 4 vCPUs (AMD EPYC, Intel Xeon).", "vibrations by B3LYP-D4 in C-PCM water, in PySCF, 4 runs (2 to 11 atoms): 7 to 113 s each on 4 vCPUs (AMD EPYC).", "search by a learned potential (OrbMol-v2) plus a model of solvation, 3 runs (2 to 9 atoms): 11 to 204 s each on 4 vCPUs (AMD EPYC, Intel Xeon)."]}